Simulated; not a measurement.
{"formula": "ScTi3Mn8", "space_group": "Cm", "property": "magnetic moments under pressure", "method": {"name": "r²SCAN, from cells of slightly less and more volume with the shape and atoms relaxed, at 0 K", "program": "dft", "known_error": "In our tests of r²SCAN on three strongly magnetic metals, the net moment's fall with pressure was within 12% of the measured one in two of them, but three times too small in YFe₂, and in 29 crystals whose d ln m/d ln V was 1 or more, another meta-GGA found no magnetic order in half, and typically differed by a factor of two in the rest."}, "notes": ["r²SCAN can give V, Cr or Mn moments that are too large, or that the real metal lacks, and may then make it far too soft. In one test, on ten metals in which a third or more of the atoms were of those elements and had at least 1 μB, three bulk moduli were 24 to 43% below the measured ones, and the rest within 18%.", "The remaining notes are on the crystal's structure and ground state.", "r²SCAN can give a metal moments that are too large, or that the real one lacks, and can choose the wrong order.", "r²SCAN's large moments on Mn made several metals' volumes over 5% too large in our tests."], "caution": "The crystal's structure or ground state is in some doubt; see the notes after the results.", "values": {"hydrostatic_bulk_modulus_GPa": 62.2}, "structure": {"cell": {"a": 8.395, "b": 5.143, "c": 8.298, "beta": 92.14}, "sites": [["Sc", "2a", 0, 0, 0], ["Ti", "2a", 0.0126, 0, 0.6217], ["Ti", "2a", 0.6686, 0, 0.133], ["Ti", "2a", 0.6835, 0, 0.5028], ["Mn", "2a", 0.1897, 0, 0.3126], ["Mn", "2a", 0.3358, 0, 0.0612], ["Mn", "2a", 0.347, 0, 0.5638], ["Mn", "2a", 0.5163, 0, 0.8119], ["Mn", "4b", 0.2548, 0.2515, 0.8081], ["Mn", "4b", 0.4473, 0.2524, 0.3179]], "relaxed_in": "r²SCAN", "starting_structure": "a guess, made by putting other elements into another crystal's structure, and relaxing or resizing it with learned potentials"}, "ground_state": {"method": "r²SCAN", "program": "dft", "energy_above_hull_meV_per_atom": 19, "magnetic_order": "antiferromagnetic", "kind_of_order_is_decided_in_this_method": false}, "notes_on_the_results": {"notes": ["With 2% less and more volume (steps of 0.02 in ln V), and the shape and atoms relaxed, in the same magnetic order, the pressure changes by +1.24 and −1.25 GPa, which is a bulk modulus of 62.2 GPa. Each 1% of volume changes a by 0.36%, b by 0.32% and c by 0.32%, and the angles too.", "The integral of the spin density's size, which is 2.50 μB per atom, changes by −3.68% when squeezed and by +3.35% when stretched, so d ln m/d ln V is 1.76.", "The remaining notes are on the crystal's structure and ground state.", "The crystal's relaxation began in space group P3m1 with 12 atoms in the primitive cell, and didn't keep that symmetry.", "Started from a learned potential's guess instead, DFT relaxes the crystal into another form, with space group Cm and 14.76 Å³ per atom, which is 21 meV per atom lower, and which the energy above the hull doesn't count.", "The magnetic order is undecided, since the lowest states are too close to rank with confidence.", "Against the structure on which the magnetic orders were first compared, the lowest one's relaxation strains the crystal by up to 6.1% and shifts atoms by up to 0.15 Å."]}, "run_times": {"this_property": ["r²SCAN relaxation in a fixed cell, 7 runs (24 atoms, 240 k-points, spin-polarised): from 2.6 min (3 steps) to 3.8 min (5 steps) on 16 vCPUs (AMD EPYC), summing to 23 min."]}}